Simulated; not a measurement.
{"formula": "BaGaAlSe4", "space_group": "P4/nbm", "property": "Seebeck coefficient against doping and temperature", "of": {"carriers": "electrons"}, "method": {"name": "Boltzmann equation at a constant relaxation time, on HSE06's bands with spin–orbit coupling, as our own script fitted them to its levels and r²SCAN's", "program": "The DFT code and BoltzTraP2 26.3.1", "known_error": "In our only tests with gaps over 1 eV in r²SCAN, on three oxides and TiCoSb, whose gaps reach 2.2 eV, it fell short of all 14 measured coefficients, typically by a third. Our checks add no k-points between the lines that a note describes, so a value can occasionally be off by several times what they show, above all where many bands cross near an edge, as in a supercell."}, "notes": ["Each mass is that of one parabolic band with as many electrons and the same conductivity or Seebeck coefficient.", "The values without an axis are for grains of all orientations side by side.", "While one sign of carrier conducts, the coefficient depends on how the relaxation time changes with energy, and not on its length. The second set of values has scattering in proportion to the density of states, which in doped crystals missed measurements by more, nearly always falling short, and sometimes had the wrong sign.", "Doping only moves the Fermi level in the static crystal's bands, which is crude at 10²¹ per cm³. Phonon drag and polarons are left out, and whether the crystal can be so doped or so heated isn't calculated.", "The remaining notes are on the crystal's structure and ground state.", "The gap in r²SCAN+rVV10 is typically 20 to 30% too narrow, by our tests."], "caution": "Some of these results are doubtful; see the notes after them.", "values": {"net_doping_per_cm3": [1e+18, 1e+19, 1e+20, 1e+21], "seebeck_coefficient_microvolt_per_K": {"300 K": [-354, -169, -47, null], "600 K": [-445, -252, -97, null], "900 K": [-505, -310, -144, null]}, "seebeck_coefficient_with_scattering_by_density_of_states_microvolt_per_K": {"300 K": [-308, -130, -24, null], "600 K": [-394, -203, -49, null], "900 K": [-444, -249, -76, null]}, "seebeck_coefficient_by_axis_microvolt_per_K": {"a": {"300 K": [-353, -168, -48, null], "600 K": [-444, -251, -96, null], "900 K": [-504, -309, -141, null]}, "c": {"300 K": [-355, -171, -47, null], "600 K": [-447, -253, -97, null], "900 K": [-507, -312, -146, null]}}, "conductivity_over_relaxation_time_1e18_per_ohm_m_s": {"300 K": [0.085, 0.84, 7.8, null], "600 K": [0.082, 0.82, 7.6, null], "900 K": [0.079, 0.78, 7.3, null]}, "conductivity_over_relaxation_time_by_axis_1e18_per_ohm_m_s": {"a": {"300 K": [0.068, 0.67, 6.1, null], "600 K": [0.065, 0.64, 5.9, null], "900 K": [0.062, 0.61, 5.7, null]}, "c": {"300 K": [0.12, 1.2, 11, null], "600 K": [0.12, 1.2, 11, null], "900 K": [0.11, 1.1, 11, null]}}, "fermi_level_above_the_conduction_band_bottom_eV": {"300 K": [-0.04, 0.04, 0.22, null], "600 K": [-0.14, -0.01, 0.21, null], "900 K": [-0.26, -0.07, 0.18, null]}, "conductivity_mass_in_electron_masses": {"300 K": [0.33, 0.34, 0.36, null], "600 K": [0.34, 0.35, 0.37, null], "900 K": [0.36, 0.36, 0.38, null]}, "seebeck_mass_in_electron_masses": {"300 K": [0.34, 0.34, 0.34, null], "600 K": [0.34, 0.35, 0.37, null], "900 K": [0.37, 0.37, 0.41, null]}, "highest_power_factor_over_relaxation_time_1e10_W_per_m_K2_s": {"300 K": 2.8, "600 K": 11, "900 K": 22}, "doping_at_that_power_factor_per_cm3": {"300 K": 5e+20, "600 K": 5e+20, "900 K": 6e+20}, "seebeck_coefficient_at_that_power_factor_microvolt_per_K": {"300 K": -30, "600 K": -60, "900 K": -81}, "with_a_coefficient_of_at_least_100_microvolt_per_K": {"highest_power_factor_over_relaxation_time_1e10_W_per_m_K2_s": {"300 K": 2.5, "600 K": 7.1, "900 K": 19}, "doping_at_that_power_factor_per_cm3": {"300 K": 2e+19, "600 K": 6e+19, "900 K": 3e+20}, "seebeck_coefficient_at_that_power_factor_microvolt_per_K": {"300 K": -128, "600 K": -124, "900 K": -100}}, "gap_of_these_bands_eV": 2.72}, "structure": {"origin_choice": 2, "cell": {"a": 8.032, "c": 6.203}, "sites": [["Ba", "2a", 0.25, 0.25, 0], ["Ga", "2d", 0.75, 0.25, 0.5], ["Al", "2c", 0.75, 0.25, 0], ["Se", "8m", 0.0876, 0.9124, 0.2482]], "relaxed_in": "r²SCAN+rVV10", "starting_structure": "a calculated one, made by putting other elements into a structure from the Materials Project or the Crystallography Open Database and relaxing it with the learned potential PET-OMat"}, "ground_state": {"method": "r²SCAN+rVV10", "program": "dft", "energy_above_hull_meV_per_atom": 6, "magnetic_order": "none"}, "notes_on_the_results": {"notes": ["The bands are r²SCAN's, corrected by a fit to HSE06's own levels at 35 k-points. Near the edges the fit misses a point that is left out of it by about 2 meV, on average.", "The bands have a gap of 2.72 eV, against a gap of 2.24 eV in r²SCAN with spin–orbit coupling.", "Within 0.3 eV of their bottom, the conduction bands have minima at Z (one valley). Valleys with a barrier of under 15 meV between them count as one. Where two bands cross, the interpolation can make the crossing look like a valley.", "The sums count the calculated bands' states within 1.2 eV of the band edges, with BoltzTraP2's limit on the Fermi function's argument (fd._FD_XMAX) set to 60. For the second set, our script finds the mean squared velocity at each energy in bins of 0.005 meV, on up to eight randomly shifted k-meshes.", "BoltzTraP2 interpolated the bands from 282 k-points that symmetry leaves distinct, and misses further points near the edges by about 1 meV. The crystal's lattice planes lie up to 8.0 Å apart, so each k-point near a band edge was put on a line of 16 across the zone, at right angles to those planes. As a check, the sums were repeated with lines of half as many, with other random shifts. That changes the given tables of Seebeck coefficients and conductivities by 1% or less, with a coefficient's size taken as at least 86 μV/K and at most 500.", "A null Seebeck coefficient at one doping is where the Fermi level would lie over 0.5 eV beyond the gap, which wasn't calculated.", "The highest power factor is sought among the dopings of 10¹⁷ to 10²¹ per cm³ that give the coefficient the carriers' own sign, and leave the Fermi level within 0.5 eV of the gap. At 300, 600 and 900 K it is still rising at one of those limits. At 300, 600 and 900 K its coefficient is under 100 μV/K in size, so the carriers' own conduction of heat would leave a poor thermoelectric."]}, "run_times": {"this_property": ["r²SCAN single point, 2 runs (14 atoms): 12 s (24 k-points) and 20 s (96 k-points) on 4 vCPUs (AMD EPYC).", "r²SCAN single point with band energies (14 atoms, 24 k-points, bands at 59 k-points): 14 s on 16 vCPUs (AMD EPYC).", "r²SCAN single point with band energies (14 atoms, 24 k-points, bands at 20 k-points): 18 s on 4 vCPUs (AMD EPYC).", "r²SCAN+SOC single point with band energies, 4 runs (14 atoms, 24 k-points): from 9 s (bands at 5 k-points) to 95 s (bands at 69 k-points) on 16 vCPUs, summing to 2.5 min.", "Gaussian-process model of a hybrid's correction to the bands, 3 runs: 1 to 2 s each on 4 vCPUs (AMD EPYC), summing to 5 s.", "HSE06+SOC single point with band energies, 2 runs (14 atoms, 8 k-points, light settings): 2.1 min (bands at 18 k-points) and 2.8 min (bands at 12 k-points) on 32 vCPUs (Intel Xeon).", "r²SCAN+SOC single point with band energies, 3 runs (14 atoms, 24 k-points, bands at 64 k-points): 1.8 to 4.4 min each on 16 vCPUs (Intel Xeon), summing to 8.7 min.", "BoltzTraP2, band interpolation and Boltzmann transport, 2 runs (14 atoms, 12 bands): 9 s (282 irreducible k-points) and 9 s (205 irreducible k-points) on 4 vCPUs (AMD EPYC).", "BoltzTraP2, band interpolation and search for valleys (14 atoms, 12 bands, 96 irreducible k-points): 2 s on 4 vCPUs (AMD EPYC).", "Together these used 5.8 vCPU-hours."]}}